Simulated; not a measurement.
{"formula": "La2Zn4In3Ga", "space_group": "P-4m2", "property": "Bader charges", "method": {"name": "r²SCAN, with Bader's analysis of the density", "program": "our DFT code", "known_error": "In our tests on over 100 crystals, our DFT code's and VASP's mean charges of an element differed by 0.01 e in the median, and by about 0.3 e at most, in perchlorates, where our DFT code's match a calculation with all the electrons."}, "notes": ["Sites are numbered by element in the order of the structure's list, and are given only where an element's atoms differ by 0.05 e or more.", "A Bader charge is not an oxidation state: in a salt it's usually smaller, and in an alloy it also counts how the atoms share the space.", "Our own script averages the atoms' charges, and gives any maximum of the density on a bond between two like atoms of a non-metal or metalloid to those atoms.", "Electrons between the atoms, as in an electride, count as an atom's unless the density has a maximum there."], "values": {"mean_charges_e": {"La": 1.45, "Zn": -0.31, "In": -0.42, "Ga": -0.4}, "charges_of_unlike_sites_e": {"Zn1": -0.23, "Zn2": -0.23, "Zn3": -0.4, "In1": -0.25, "In2": -0.5}, "mean_basin_volumes_Å3": {"La": 24.5, "Zn": 18.9, "In": 24.9, "Ga": 21.6}}, "structure": {"cell": {"a": 4.456, "c": 11.13}, "sites": [["La", "2g", 0, 0.5, 0.2537], ["Zn", "1a", 0, 0, 0], ["Zn", "1b", 0.5, 0.5, 0], ["Zn", "2g", 0, 0.5, 0.6319], ["In", "1c", 0.5, 0.5, 0.5], ["In", "2g", 0, 0.5, 0.8653], ["Ga", "1d", 0, 0, 0.5]], "relaxed_in": "r²SCAN", "starting_structure": "a calculated one from the Alexandria database"}, "ground_state": {"method": "r²SCAN", "program": "our DFT code", "energy_above_hull_meV_per_atom": 54, "magnetic_order": "none"}, "run_times": {"this_property": ["Our DFT code, r²SCAN single point with Bader charges (10 atoms, 384 k-points): 52 s on 4 vCPUs (AMD EPYC)."]}}